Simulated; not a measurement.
{"formula": "AgSeO3", "space_group": "C2/m", "property": "infrared spectrum", "method": {"name": "r²SCAN+rVV10, from the harmonic vibrations at Γ and the Born charges, with those charges from Berry phases, and with the electronic permittivity in HSE06", "program": "dft", "known_error": "In our tests of r²SCAN on 200 measured infrared and Raman lines of 41 crystals, half of the frequencies were within 1.6% and nine in ten within 7%, soft ones worst, but no intensity was compared with a measurement; none of those tests was on a magnet."}, "notes": ["In our tests HSE06's electronic permittivity was 5% below the measured one in MnO, and 7 to 25% below PBEsol+U's in four oxides.", "By symmetry, the optical modes are 7Ag + 5Bg, seen in Raman spectra alone; and 7Au + 8Bu, seen in infrared spectra alone.", "Only a few kinds of bond are examined in naming a mode's motion, so it may also stretch others.", "The lines are at their harmonic, transverse frequencies. Stability away from Γ wasn't calculated. Intensities are areas, averaged over directions and for a mole of the formula as it's written. A relative one has the largest as 100, and is null where symmetry forbids the line. Brackets give the direction of the field that is absorbed. Only the main shares of the kinetic energy are given.", "The remaining notes are on the crystal's structure and ground state.", "Without a U, the gap in r²SCAN+rVV10 of a compound with moments on an open d shell can be several times too narrow.", "r²SCAN+rVV10 can choose the wrong magnetic order, or give one to a crystal that really has none."], "caution": "Some of these results are doubtful; see the notes after them.", "structure": {"cell": {"a": 6.385, "b": 7.591, "c": 7.249, "beta": 117.92}, "sites": [["Ag", "4e", 0.25, 0.25, 0], ["Se", "4i", 0.1647, 0, 0.3554], ["O", "4i", 0.1286, 0, 0.848], ["O", "8j", 0.2728, 0.1787, 0.2915]], "relaxed_in": "r²SCAN+rVV10", "starting_structure": "a calculated one, made by putting other elements into a structure from the Materials Project or the Crystallography Open Database and relaxing it with the learned potential PET-OMat"}, "values": {"infrared_active_lines": 15, "strongest_line_cm-1": 601, "its_intensity_km_per_mol": 1035, "total_intensity_km_per_mol": 2811, "highest_polar_longitudinal_frequency_cm-1": 821, "lines": [{"frequency_cm-1": 61, "symmetry": "Bg", "relative_intensity": null, "raman_active": true, "kinetic_energy": "O 69%, Se 31%", "motion": "shifts SeO₃ groups"}, {"frequency_cm-1": 80, "symmetry": "Ag", "relative_intensity": null, "raman_active": true, "kinetic_energy": "Se 56%, O 44%", "motion": "shifts SeO₃ groups"}, {"frequency_cm-1": 82, "symmetry": "Au (∥ b)", "relative_intensity": 0, "raman_active": false, "kinetic_energy": "Ag 86%"}, {"frequency_cm-1": 94, "symmetry": "Bu (⊥ b)", "relative_intensity": 0, "raman_active": false, "kinetic_energy": "Ag 67%, Se 25%"}, {"frequency_cm-1": 106, "symmetry": "Au (∥ b)", "relative_intensity": 0, "raman_active": false, "kinetic_energy": "Ag 83%, O 17%"}, {"frequency_cm-1": 137, "symmetry": "Au (∥ b)", "relative_intensity": 1, "raman_active": false, "kinetic_energy": "O 70%, Ag 23%", "motion": "turns SeO₃ groups"}, {"frequency_cm-1": 147, "symmetry": "Bu (⊥ b)", "relative_intensity": 5, "raman_active": false, "kinetic_energy": "Ag 52%, O 46%"}, {"frequency_cm-1": 166, "symmetry": "Bg", "relative_intensity": null, "raman_active": true, "kinetic_energy": "O 58%, Se 42%"}, {"frequency_cm-1": 177, "symmetry": "Ag", "relative_intensity": null, "raman_active": true, "kinetic_energy": "Se 59%, O 41%", "motion": "shifts SeO₃ groups"}, {"frequency_cm-1": 229, "symmetry": "Au (∥ b)", "relative_intensity": 0, "raman_active": false, "kinetic_energy": "Ag 36%, O 34%, Se 29%"}, {"frequency_cm-1": 230, "symmetry": "Ag", "relative_intensity": null, "raman_active": true, "kinetic_energy": "O 66%, Se 34%", "motion": "turns SeO₃ groups"}, {"frequency_cm-1": 262, "symmetry": "Bu (⊥ b)", "relative_intensity": 0, "raman_active": false, "kinetic_energy": "O 44%, Ag 43%"}, {"frequency_cm-1": 277, "symmetry": "Bu (⊥ b)", "relative_intensity": 0, "raman_active": false, "kinetic_energy": "Se 48%, Ag 37%, O 15%"}, {"frequency_cm-1": 298, "symmetry": "Bg", "relative_intensity": null, "raman_active": true, "kinetic_energy": "O 96%", "motion": "turns SeO₃ groups"}, {"frequency_cm-1": 301, "symmetry": "Bu (⊥ b)", "relative_intensity": 12, "raman_active": false, "kinetic_energy": "O 82%, Se 15%", "motion": "bends SeO₃ groups"}, {"frequency_cm-1": 307, "symmetry": "Ag", "relative_intensity": null, "raman_active": true, "kinetic_energy": "O 85%, Se 15%", "motion": "bends SeO₃ groups"}, {"frequency_cm-1": 384, "symmetry": "Au (∥ b)", "relative_intensity": 0, "raman_active": false, "kinetic_energy": "O 77%, Ag 20%", "motion": "turns SeO₃ groups"}, {"frequency_cm-1": 442, "symmetry": "Bu (⊥ b)", "relative_intensity": 11, "raman_active": false, "kinetic_energy": "O 86%", "motion": "bends SeO₃ groups"}, {"frequency_cm-1": 443, "symmetry": "Ag", "relative_intensity": null, "raman_active": true, "kinetic_energy": "O 90%", "motion": "bends SeO₃ groups"}, {"frequency_cm-1": 461, "symmetry": "Bg", "relative_intensity": null, "raman_active": true, "kinetic_energy": "O 96%", "motion": "bends SeO₃ groups"}, {"frequency_cm-1": 515, "symmetry": "Au (∥ b)", "relative_intensity": 32, "raman_active": false, "kinetic_energy": "O 91%", "motion": "bends SeO₃ groups"}, {"frequency_cm-1": 601, "symmetry": "Bu (⊥ b)", "relative_intensity": 100, "raman_active": false, "kinetic_energy": "O 87%", "motion": "stretches Se–O antisymmetrically"}, {"frequency_cm-1": 604, "symmetry": "Ag", "relative_intensity": null, "raman_active": true, "kinetic_energy": "O 83%, Se 17%", "motion": "stretches Se–O antisymmetrically"}, {"frequency_cm-1": 733, "symmetry": "Au (∥ b)", "relative_intensity": 89, "raman_active": false, "kinetic_energy": "O 82%, Se 17%", "motion": "stretches Se–O antisymmetrically"}, {"frequency_cm-1": 739, "symmetry": "Bg", "relative_intensity": null, "raman_active": true, "kinetic_energy": "O 81%, Se 19%", "motion": "stretches Se–O antisymmetrically"}, {"frequency_cm-1": 790, "symmetry": "Ag", "relative_intensity": null, "raman_active": true, "kinetic_energy": "O 91%", "motion": "stretches Se–O symmetrically"}, {"frequency_cm-1": 802, "symmetry": "Bu (⊥ b)", "relative_intensity": 18, "raman_active": false, "kinetic_energy": "O 91%", "motion": "stretches Se–O symmetrically"}]}, "ground_state": {"method": "r²SCAN+rVV10", "program": "dft", "energy_above_hull_meV_per_atom": 56, "magnetic_order": "antiferromagnetic"}, "notes_on_the_results": {"notes": ["The second strongest line, at 733 cm⁻¹, is 89% as strong as the strongest, so a small error could make them change places.", "The Born charges, as means over directions and each element's atoms, are 1.76 for Ag, 3.02 for Se and −1.59 for O. A line's dipole needn't follow from the mean Born charges, since their principal values run from 0.92 to 3.01 for Ag, from 1.03 to 4.25 for Se and from −3.05 to 0.08 for O.", "The remaining notes are on the crystal's structure and ground state.", "Another structure of this formula, one built by analogy in space group Pnma, lies 36 meV per atom below the crystal."]}, "run_times": {"this_property": ["r²SCAN+rVV10 finite-difference Γ-point phonons with their ground state (20 atoms, 120 k-points, spin-polarised): 8.6 min on 16 vCPUs (Intel Xeon).", "r²SCAN+rVV10 single point with Berry-phase polarisation, 18 runs (20 atoms, 180 k-points, spin-polarised): 16 s to 1.8 min each on 16 vCPUs (Intel Xeon), summing to 20 min.", "HSE06 single point (20 atoms, 36 k-points, spin-polarised): 60 s on 16 vCPUs (Intel Xeon).", "HSE06 DFPT permittivity and Born charges with their ground state (20 atoms, 36 k-points, further k-points of its own for the field's response, spin-polarised): 18 min on 32 vCPUs (Intel Xeon).", "Together these used 17 vCPU-hours."]}}